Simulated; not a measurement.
{"formula": "Ba4ScIr3O12", "space_group": "R-3m", "property": "magnetic moments under pressure", "method": {"name": "r²SCAN, from cells of slightly less and more volume with the shape and atoms relaxed, at 0 K", "program": "dft", "known_error": "In our tests of r²SCAN on three strongly magnetic metals, the net moment's fall with pressure was within 12% of the measured one in two of them, but three times too small in YFe₂, and in 29 crystals whose d ln m/d ln V was 1 or more, another meta-GGA found no magnetic order in half, and typically differed by a factor of two in the rest."}, "notes": ["The values leave out spin–orbit coupling.", "The remaining notes are on the crystal's structure and ground state.", "Without a U, r²SCAN can turn an insulating oxide or halide with moments into a metal.", "The magnetic orders were compared without spin–orbit coupling, which is strong on Ir, and can change which is lowest.", "r²SCAN can give a metal moments that are too large, or that the real one lacks, and can choose the wrong order."], "caution": "The crystal's structure or ground state is in some doubt; see the notes after the results.", "structure": {"cell": {"a": 5.798, "c": 28.837}, "sites": [["Ba", "6c", 0, 0, 0.1265], ["Ba", "6c", 0, 0, 0.2889], ["Sc", "3a", 0, 0, 0], ["Ir", "3b", 0, 0, 0.5], ["Ir", "6c", 0, 0, 0.4122], ["O", "18h", 0.1579, 0.8421, 0.4566], ["O", "18h", 0.1621, 0.8379, 0.6256]], "relaxed_in": "r²SCAN", "starting_structure": "a guess, made by putting other elements into another crystal's structure, and relaxing or resizing it with learned potentials"}, "values": {"log_moment_slope_with_log_volume": 1.32, "hydrostatic_bulk_modulus_GPa": 127}, "ground_state": {"method": "r²SCAN", "program": "dft", "energy_above_hull_meV_per_atom": 0, "magnetic_order": "antiferromagnetic"}, "notes_on_the_results": {"notes": ["With 2% less and more volume (steps of 0.02 in ln V), and the shape and atoms relaxed, in the same magnetic order, the pressure changes by +2.68 and −2.41 GPa, which is a bulk modulus of 127 GPa. Each 1% of volume changes a by 0.36% and c by 0.28%.", "The integral of the spin density's size, which is 0.12 μB per atom, changes by −2.36% when squeezed and by +2.91% when stretched, so d ln m/d ln V is 1.32.", "The remaining notes are on the crystal's structure and ground state.", "The Ir ions lie on a symmetry axis and, by a rough count from the net moment, may have their d level partly filled. Uniform strains that split it led to no clearly lower state, but no run started from a Jahn–Teller distortion that alternates from ion to ion. So r²SCAN could have missed a gap that needs such a distortion, or an order of the orbitals or charges."]}, "run_times": {"this_property": ["r²SCAN relaxation in a fixed cell, 5 runs (40 atoms, 196 k-points, spin-polarised): from 68 s (2 steps) to 2.1 min (5 steps) on 16 vCPUs (AMD EPYC), summing to 7.6 min."]}}